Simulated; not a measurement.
{"formula": "LaScAg2Sn2", "space_group": "P3m1", "property": "Mössbauer parameters", "of": {"nucleus": "119Sn"}, "method": {"name": "r²SCAN", "program": "dft", "known_error": "In our tests its isomer shifts missed 27 measured ones by 0.12 mm/s on average, and its splittings were typically a quarter off, and too large for tin(II)."}, "notes": ["The parameters are for atoms at rest. Velocities are for the γ ray of 23.87 keV. The splitting has the sign of eQVzz, for the excited level's tabulated quadrupole moment Q of −132 mb (Stone, IAEA, INDC(NDS)-0833, 2021). A site's number counts its element's sites in the structure's order.", "The isomer shift is against CaSnO₃ or SnO₂, from the density at the nucleus by a straight line that is fitted to the measured shifts of 27 sites. How well it ranks similar crystals hasn't been tested.", "Spin–orbit coupling is left out, which can move the gradients at and beside Sn. In our tests it moved some heavy elements' by next to nothing, and Bi's in Bi₂Se₃ by over half."], "structure": {"cell": {"a": 4.686, "c": 7.623}, "sites": [["La", "1a", 0, 0, 0], ["Sc", "1a", 0, 0, 0.4952], ["Ag", "1b", "1/3", "2/3", 0.3303], ["Ag", "1c", "2/3", "1/3", 0.7398], ["Sn", "1b", "1/3", "2/3", 0.706], ["Sn", "1c", "2/3", "1/3", 0.2406]], "relaxed_in": "r²SCAN", "starting_structure": "a calculated one from the Open Quantum Materials Database"}, "values": {"sites": {"Sn1": {"isomer_shift_mm_per_s": 1.65, "quadrupole_splitting_mm_per_s": -0.13, "Vzz_1e21_V_per_m2": 1.57, "asymmetry": 0, "Vzz_axis": "along c (towards a neighbouring Ag)"}, "Sn2": {"isomer_shift_mm_per_s": 1.83, "quadrupole_splitting_mm_per_s": -0.38, "Vzz_1e21_V_per_m2": 4.59, "asymmetry": 0, "Vzz_axis": "along c"}}, "mean_isomer_shift_mm_per_s": 1.74}, "ground_state": {"method": "r²SCAN", "program": "dft", "energy_above_hull_meV_per_atom": 6, "magnetic_order": "none"}, "notes_on_the_results": {"notes": ["By Löwdin's projections, Sn1's valence shell holds 1.44 s and 3.51 p electrons, of which the p orbital along the axis of Vzz holds 1.17 electrons, and the two across it 1.17 each on average; Sn2's valence shell holds 1.45 s and 3.37 p electrons, of which the p orbital along the axis of Vzz holds 1.09 electrons, and the two across it 1.14 each on average. These counts move charge from anions to cations, so they compare only between sites with like neighbours, and to about 0.03 electron. In our tests an imbalance of under 0.2 electron followed the gradient poorly. In a few test crystals an s electron was worth about +3.6 mm/s of shift, and a p electron −0.4."]}, "run_times": {"this_property": ["r²SCAN single point with electric field gradients (6 atoms, 3,300 k-points): 23 s on 16 vCPUs (AMD EPYC).", "r²SCAN single point with electric field gradients (6 atoms, 1,728 k-points): 48 s on 4 vCPUs (AMD EPYC).", "r²SCAN single point (6 atoms, 756 k-points): 36 s on 4 vCPUs (Intel Xeon).", "Together these used 12 vCPU-minutes."]}}